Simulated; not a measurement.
{"formula": "ZnCr2O(PO4)2", "space_group": "Pnma", "property": "band gap and magnetic moments under pressure", "method": {"name": "r²SCAN+U (U = 1 eV on Cr), from cells of slightly less and more volume with the shape and atoms relaxed, at 0 K", "program": "dft", "known_error": "In our tests of r²SCAN on nine mostly stiff crystals without moments, the gap's dE/d ln V was on average 1.0 eV from the measured one and its dE/dP 7 meV per GPa, though a soft crystal's error per GPa can be many times that, and those tests say nothing of a magnet's slopes."}, "notes": ["The remaining notes are on the crystal's structure and ground state.", "In our tests on oxides, the gap in r²SCAN with a U missed measured ones by 0.5 eV on average, and was about as often too wide as too narrow.", "r²SCAN+U can choose the wrong magnetic order, or give one to a crystal that really has none."], "caution": "Some of these results are doubtful; see the notes after them.", "structure": {"cell": {"a": 13.913, "b": 6.192, "c": 7.206}, "sites": [["Zn", "4c", 0.2195, 0.25, 0.0669], ["Cr", "4a", 0, 0, 0], ["Cr", "4c", 0.1234, 0.25, 0.6413], ["P", "4c", 0.3081, 0.25, 0.6124], ["P", "4c", 0.4261, 0.25, 0.1343], ["O", "4c", 0.0034, 0.25, 0.5085], ["O", "4c", 0.0549, 0.25, 0.8705], ["O", "4c", 0.2354, 0.25, 0.4533], ["O", "4c", 0.2452, 0.25, 0.7906], ["O", "4c", 0.4724, 0.25, 0.3316], ["O", "8d", 0.132, 0.5379, 0.1109], ["O", "8d", 0.1442, 0.5606, 0.6217]], "relaxed_in": "r²SCAN+U (U = 1 eV on Cr)", "starting_structure": "a calculated one from the Materials Project"}, "values": {"gap_slope_with_pressure_meV_per_GPa": null, "gap_slope_with_log_volume_eV": null, "least_direct_gap_slope_with_log_volume_eV": null, "log_moment_slope_with_log_volume": 0.03, "hydrostatic_bulk_modulus_GPa": 76.2}, "ground_state": {"method": "r²SCAN+U", "program": "dft", "energy_above_hull_meV_per_atom": 49, "band_gap_eV": 2.35, "magnetic_order": "ferromagnetic", "kind_of_order_is_decided_in_this_method": false}, "notes_on_the_results": {"notes": ["With 2% less and more volume (steps of 0.02 in ln V), and the shape and atoms relaxed, in the same magnetic order, the pressure changes by +1.54 and −1.51 GPa, which is a bulk modulus of 76.2 GPa. Each 1% of volume changes a by 0.03%, b by 0.10% and c by 0.87%.", "The r²SCAN+U gap changes by +71 meV when squeezed and by −80 meV when stretched. Those make no single slope. The squeezed side alone gives a dE/d ln V of −3.56 eV and the stretched side −3.99, and neither counts as a result.", "The least direct gap changes by +71 meV when squeezed and by −81 meV when stretched. Those make no single slope. The squeezed side alone gives a dE/d ln V of −3.56 eV and the stretched side −4.03, and neither counts as a result.", "The integral of the spin density's size, which is 0.45 μB per atom, changes by −0.07% when squeezed and by +0.07% when stretched, so d ln m/d ln V is 0.03. The net moment doesn't change.", "The remaining notes are on the crystal's structure and ground state.", "The magnetic order is undecided, since the lowest states are too close to rank with confidence."]}, "run_times": {"this_property": ["r²SCAN+U relaxation in a fixed cell, 6 runs (56 atoms, 64 k-points, spin-polarised): from 1.7 min (2 steps) to 4.0 min (6 steps) on 16 vCPUs (Intel Xeon), summing to 19 min.", "r²SCAN+U single point with band energies, 3 runs (56 atoms, 64 k-points, bands at 35 k-points, spin-polarised): 97 s to 2.1 min each on 16 vCPUs (Intel Xeon), summing to 5.4 min.", "Together these used 6.5 vCPU-hours."]}}